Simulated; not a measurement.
{"formula": "La2Pd2Sb", "space_group": "P4/mbm", "property": "Mössbauer parameters", "of": {"nucleus": "121Sb"}, "method": {"name": "r²SCAN", "program": "dft", "known_error": "In our tests its isomer shifts missed 16 measured ones by 0.5 mm/s on average, and its quadrupole couplings missed 83 measured ones of various elements, three of them Sb's, by 10% in the median."}, "notes": ["The parameters are for atoms at rest. Velocities are for the γ ray of 37.13 keV. The coupling is eQVzz, for the ground level's tabulated quadrupole moment Q of −543 mb (Stone, IAEA, INDC(NDS)-0833, 2021).", "The isomer shift is against InSb, from the density at the nucleus by a straight line that is fitted to the measured shifts of 16 sites. In our tests that line put InSb itself at +0.47 mm/s, and not at zero. How well it ranks similar crystals hasn't been tested.", "Spin–orbit coupling is left out, which can move the gradients at and beside Sb. In our tests it moved some heavy elements' by next to nothing, and Bi's in Bi₂Se₃ by over half."], "structure": {"cell": {"a": 7.718, "c": 4.154}, "sites": [["La", "4g", 0.1824, 0.6824, 0], ["Pd", "4h", 0.3752, 0.8752, 0.5], ["Sb", "2b", 0, 0, 0.5]], "relaxed_in": "r²SCAN", "starting_structure": "a calculated one from the Alexandria database"}, "values": {"sites": {"Sb": {"isomer_shift_mm_per_s": 0.88, "quadrupole_coupling_mm_per_s": 9.5, "Vzz_1e21_V_per_m2": -21.7, "asymmetry": 0, "Vzz_axis": "along c"}}}, "ground_state": {"method": "r²SCAN", "program": "dft", "energy_above_hull_meV_per_atom": 78, "magnetic_order": "none"}, "notes_on_the_results": {"notes": ["By Löwdin's projections, Sb's valence shell holds 1.58 s and 3.70 p electrons, of which the p orbital along the axis of Vzz holds 1.34 electrons, and the two across it 1.18 each on average. These counts move charge from anions to cations, so they compare only between sites with like neighbours, and to about 0.03 electron. In our tests an imbalance of under 0.2 electron followed the gradient poorly. In a few test crystals an s electron was worth about −19 mm/s of shift, and a p electron +1."]}, "run_times": {"this_property": ["r²SCAN single point with electric field gradients (10 atoms, 1,620 k-points): 21 s on 16 vCPUs (AMD EPYC).", "r²SCAN single point with electric field gradients (10 atoms, 720 k-points): 39 s on 4 vCPUs (AMD EPYC).", "r²SCAN single point (10 atoms, 350 k-points): 35 s on 4 vCPUs (AMD EPYC).", "Together these used 11 vCPU-minutes."]}}